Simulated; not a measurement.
{"formula": "Al2Ge2O7", "space_group": "C2/c", "property": "point defect", "of": {"defect": "Sb on Ge's site"}, "method": {"name": "DD-RSH-CAM supercell at one k-point, with the atoms held where r²SCAN left them after a search in PBEsol, and corrected for its size", "program": "Our DFT code for the hybrid's energies, with VASP 6.6.1 for the search and the defect's orbitals, our DFT code for the band gap and the permittivities, and pydefect 0.10.1 for the correction", "known_error": "Seventeen donors' levels were 0.19 eV from measured ones on average, but the six deeper than 0.1 eV were 0.4 off and the worst 1.7. Those checks against measurement, and any on this hybrid's levels in the notes, took its energies from VASP, and weren't repeated with our DFT code's, which are used here."}, "notes": ["Charges from +1 to −1 were calculated, in a supercell of 88 atoms whose images lie 9.8 Å apart. There, at one mean-value k-point, away from Γ, VASP relaxed ten defect structures with PBEsol, and then, with r²SCAN, the best at each charge that the defect held. A relaxation stops, often at its first step in the second functional, once it is predicted to gain under 4 meV more in the first or 8 meV in the second, and that gain is counted. One that runs out of steps may have up to 50 meV left. The size correction (after Kumagai and Oba) uses a static permittivity of 6.1 to 9.1 by axis.", "Only the nearest neighbours are listed, so longer bonds may be left out.", "In our tests on nine oxides of Zn, Cd or main-group metals, DD-RSH-CAM's gap was always wider than the measured one, by 0.7 eV on average. So this gap may be too wide, and levels may lie nearer one edge or both than is given.", "The remaining notes are on the crystal's structure and ground state.", "The gap in r²SCAN is typically 20 to 30% too narrow, by our tests."], "caution": "Some of these results are doubtful; see the notes after them.", "values": {"host_band_gap_eV": 7.94, "stable_charges": [1, -1], "further_charges_may_be_stable": true, "transition_levels": [{"charges": "+1/-1", "above_valence_band_eV": 5.59, "below_conduction_band_eV": 2.35}]}, "structure": {"cell": {"a": 7.159, "b": 7.742, "c": 9.716, "beta": 110.5}, "sites": [["Al", "8f", 0.1706, 0.0769, 0.4788], ["Ge", "8f", 0.2406, 0.2518, 0.7945], ["O", "4e", 0, 0.6657, 0.25], ["O", "8f", 0.1008, 0.0831, 0.1026], ["O", "8f", 0.2111, 0.2723, 0.3714], ["O", "8f", 0.2135, 0.4314, 0.1016]], "relaxed_in": "r²SCAN", "starting_structure": "a measured one from the Crystallography Open Database"}, "ground_state": {"method": "r²SCAN", "program": "our DFT code", "energy_above_hull_meV_per_atom": 28, "magnetic_order": "none"}, "notes_on_the_results": {"notes": ["VASP then ran DD-RSH-CAM on three of the defect's structures and on the perfect cell, with the atoms held. Those are the states that were stable in r²SCAN or might become so, and the hybrid hasn't tested any other charge. The valence-band top is the perfect cell's highest level, moved by r²SCAN's step from its k-point to the true top, and the gap of 7.9 eV is DD-RSH-CAM's by our DFT code. DD-RSH-CAM's share of exact exchange falls from 100% at short range to 34% at long range, which is the inverse of the crystal's electronic permittivity, and is half way between at 0.3 Å. Our DFT code then ran each of VASP's DD-RSH-CAM supercells again, with its own PAW files, starting from VASP's spins, and sought no other spin. The hybrid's energies and forces, the potentials for its size corrections and the perfect cell's levels are all our DFT code's. VASP's runs give only the shapes and heights of the defect's orbitals, which decide whether a state counts, and the atoms' shares of the spin.", "As the Fermi level rises through the gap, the defect's charge goes from +1 to −1. (+1/−1) lies 5.59 eV above the valence-band top and 2.35 eV below the conduction-band bottom. It takes more than one electron at once, but there the charge 0 lies 0.01 eV higher, so near that a negative U isn't shown.", "Counting from the valence-band top, the study from r²SCAN's energies, in HSE06's gap of 5.6 eV, has (+1/0) at 3.68 eV; (0/−1) at 3.72 eV. That puts (+1/0) 1.94 eV and (0/−1) 1.90 eV below HSE06's conduction-band bottom. That study's figures are by VASP.", "At a charge of +1, it has 4 O at 1.85 to 1.89 Å, where Ge had 4 O at 1.70 to 1.77 Å. At a charge of −1, it has 4 O at 2.00 to 2.13 Å, where Ge had 4 O at 1.70 to 1.77 Å, and lies 0.5 Å off the site, and one O atom has moved 1.3 Å off its site.", "At a charge of −1, DD-RSH-CAM leaves a force of 1.3 eV/Å, net of any in the perfect cell, on an atom, so that state might gain up to some tenths of an eV by relaxing."]}, "run_times": {"this_property": ["Our DFT code, r²SCAN DFPT permittivity and Born charges with their ground state (22 atoms, 45 k-points, further k-points of its own for the field's response): 11 s on 16 vCPUs (AMD EPYC).", "Our DFT code, RPA@r²SCAN dielectric matrix at one q-point with its ground state (22 atoms, 3 k-points, 1,052 empty bands, 150 eV screening cutoff): 20 s on 16 vCPUs (AMD EPYC).", "Our DFT code, DD-RSH-CAM single point (22 atoms, 30 k-points): 47 s on 16 vCPUs (AMD EPYC).", "Our DFT code, DD-RSH-CAM's screened stand-in single point with band energies (22 atoms, 30 k-points, bands at 1 k-point): 60 s on 16 vCPUs (AMD EPYC).", "Our DFT code, r²SCAN single point (22 atoms, 45 k-points): 7 s on 4 vCPUs (AMD EPYC 9R45).", "Our DFT code, HSE06 single point with band energies (22 atoms, 30 k-points, bands at 1 k-point): 48 s on 16 vCPUs (AMD EPYC).", "Our DFT code, r²SCAN single point with band energies (22 atoms, 75 k-points, bands at 4 k-points): 14 s on 4 vCPUs (AMD EPYC).", "Our DFT code, r²SCAN DFPT Γ-point phonons, permittivity and Born charges with their ground state (22 atoms, 45 k-points, further k-points of its own for the field's response): 35 s on 16 vCPUs (AMD EPYC).", "pydefect, finite-size charge corrections, 13 runs: 2 to 3 s each on 4 vCPUs, summing to 28 s.", "Our DFT code, DD-RSH-CAM single point of a supercell, 4 runs (88 atoms, 1 k-point): from 3.4 min to 16 min (spin-polarised) on 4 vCPUs (Intel Xeon), summing to 33 min.", "Its runs, timed or not, include those on the perfect crystal, and the semilocal search for the defect's structures."]}}